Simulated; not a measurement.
{"stack_from_the_bottom_up": "Mo(110) | about 4 Å of melt-quenched Mo2O5 | Mo(110)", "subject": "The electrical resistance and the adhesion of a thin melt-quenched film between two conductors, as at the floor of a via in a chip's wiring.", "series": ["Films of melt-quenched Mo2O5 between two crystals of Mo(110) (what changes is the film's thickness)"], "method": {"structure": "Plane-wave PAW r²SCAN in our DFT code, at 0 K, with a smooth cutoff centred on 540 eV and no spin–orbit coupling. The slab has 148 atoms and 84 Å², with vacuum beyond it and a dipole correction. Its crystals share one plane lattice, at which each bulk was relaxed along the normal. Each lead's outer planes keep that bulk's spacing, and the upper ones move as one block. The rest was relaxed with 10 k-points in the plane and 0.2 eV of Gaussian smearing, without spin.", "search": "The film's atoms were placed at random and heated to 3250 K between frozen leads, at a chosen density, on the learned potential PET-MAD-XS. It was cooled at once or within up to 7 ps (with every mass set to 40 u), and then briefly warmed to 700 K with the leads and its thickness free. Of 45 such quenches, PET-MAD picked the lowest that kept both leads whole and were nowhere much ordered, or else the least ordered. r²SCAN relaxed 3, which can order one further, and its lowest is given. So they're small samples of a very fast quench, chosen against order, and neither the film's lowest form nor a deposited film.", "resistance": "Landauer transmission at zero bias between two semi-infinite perfect crystals, from plane-wave PAW DFT in our DFT code, in r²SCAN, PBEsol and LAK (the meta-GGA of Lebeda, Aschebrock and Kümmel), all on one structure. The junction's potential comes from a slab of 268 atoms, with about 15 Å or more of each crystal, k-points that span 38 Å or more, a Gaussian smearing of 0.1 eV and no search for lower electronic states. Each crystal's potential comes from a bulk run of its own. The plane waves fade out smoothly around 540 eV in r²SCAN, 510 eV in PBEsol and 570 eV in LAK. The conductance per area, G, is averaged over the electrons' energies at 300 K, with the atoms at rest, and is summed over 62 inequivalent k-points in r²SCAN, on a fixed mesh of 12×10. With G₁ and G₂ the perfect crystals' ballistic conductances, the specific resistance is 1/G − (1/G₁ + 1/G₂)/2, a formula that takes the arriving electrons' directions to be randomised. 1 fΩ m² is 10⁻¹⁵ Ω m².", "adhesion": "The stack is parted at the weakest rigid cut that was found, which may run through the film, along one of its faces or just inside a lead. The rigid work of separation leaves each half's atoms as they were. The potentials ranked 93 partings, and r²SCAN their best 3. The relaxed work is the same cut's, and is lowered by any energy that the quenched film frees by rearranging, so that cut or another may relax to much less. The whole film is also parted rigidly from each lead, which strips off any of its light atoms that have bonded to that lead, and can leave one with no neighbour. Each half keeps the stack's plane lattice, and for the relaxed work was shaken and relaxed by r²SCAN, with no search for reconstructions. The energies are single points with 22 k-points and 0.15 eV of smearing, extrapolated to none, each with a search for lower electronic states, which tries other magnetic orders in r²SCAN only. PBEsol and RPBE use r²SCAN's structures, scaled evenly to their own mean volume of the two leads."}, "checks_and_errors": {"resistance": "This method missed its lab check. On sharp joins of 27 pairs of elemental metals, the main method differed from the resistances measured in cold, mostly sputtered multilayers by a factor of 1.8 on average, with 16 too high, and several off by over threefold. A magnet counted by a quarter of the sum of its two spins' resistances. Without the 4 pairs that mix most in those samples the mean factor was 1.6. Where two pairs' measurements differ by over 75%, it ordered them rightly 83% of the time. Through a layer of h-BN it was many orders of magnitude under the one measurement, whose transferred sheet may not have been in clean contact. We found no usable measurement for a conducting liner, a residue or a compound's join. As a second code, SIESTA with TBtrans repeated 88 of our smaller junctions in PBEsol, on the same structures and by the same formula. Of those, 53 had a liner or residue, and 81 were drawn at random. It gave no result on 2 more. It hadn't finished 2 more. Our DFT code's whole resistance differed from SIESTA's by a median 1.9%, and by at most 17%.", "adhesion": "Works of adhesion missed our lab check, on 12 similar pairs, nearly all with Cu. Clean cells at 0 K differed from the measurements, most of which were made hot, by 99% of their size on average (10 too high).", "our_tests_of_these_stacks": "In 12 stacks without a quenched film, longer leads with refined k-points moved the resistance by under 4%, but by 9% through graphene, and in eight denser k-points moved the work by under 1%. The other samples show how much the arrangement matters. No wider repeat or slower quench was tried.", "limits": "Each sample is one small periodic patch, whose atoms are at rest. Semilocal functionals can make an oxide or a nitride conduct too well."}, "layers_in_r²SCAN": {"lower Mo": {"crystal": "bcc", "surface_cells": 12, "principal_strains_in_the_plane_percent": [0.0, 0.0], "strain_along_the_normal_percent": 0.0}, "Mo2O5": {"atoms": {"Mo": 8, "O": 20}, "atoms_per_nm2": 33.2, "range_of_their_heights_A": 3.22}, "upper Mo": {"crystal": "bcc", "surface_cells": 12, "principal_strains_in_the_plane_percent": [0.0, 0.0], "strain_along_the_normal_percent": 0.0, "least_angle_between_its_closest_rows_and_those_of_the_crystal_below_deg": 0}}, "resistance": {"by_method": {"r²SCAN": {"specific_resistance_fOhm_m2": 3.15, "conductance_per_fOhm_m2": 0.2492, "perfect_crystal's_ballistic_conductance_per_fOhm_m2": 1.16, "percent_of_channels_reflected": 78.5, "change_in_the_resistance_on_every_other_k_point_percent": -0.7}, "PBEsol": {"specific_resistance_fOhm_m2": 2.82, "conductance_per_fOhm_m2": 0.2733, "perfect_crystal's_ballistic_conductance_per_fOhm_m2": 1.2, "percent_of_channels_reflected": 77.2, "change_in_the_resistance_on_every_other_k_point_percent": -0.2}, "LAK": {"specific_resistance_fOhm_m2": 3.41, "conductance_per_fOhm_m2": 0.2324, "perfect_crystal's_ballistic_conductance_per_fOhm_m2": 1.12, "percent_of_channels_reflected": 79.2, "change_in_the_resistance_on_every_other_k_point_percent": 0.1}}, "range_across_methods_as_percent_of_their_mean": 18.7, "what_it_adds_to_a_via_of_10_by_10_nm_in_r²SCAN_ohm": 31.5}, "adhesion": {"the weakest cut": {"rigid_work_of_separation_J_m2": {"r²SCAN": 3.48, "PBEsol": 3.45, "RPBE": 2.49}, "relaxed_work_of_separation_J_m2": {"r²SCAN": 1.0, "PBEsol": 0.89, "RPBE": -0.05}, "where": "The cut leaves 8 O of the film below it and 12 O + 8 Mo above.", "work_functions_of_the_relaxed_faces_in_r²SCAN_eV": {"lower half": 5.59, "upper half": 5.2}}, "lower Mo | Mo2O5": {"rigid_work_of_parting_the_whole_film_from_that_lead_J_m2": {"r²SCAN": 8.17, "PBEsol": 8.16, "RPBE": 6.71}}, "Mo2O5 | upper Mo": {"rigid_work_of_parting_the_whole_film_from_that_lead_J_m2": {"r²SCAN": 6.53, "PBEsol": 6.65, "RPBE": 5.34}}}, "other_samples": [{"r²SCAN_energy_over_the_given_form_J_m2": 0.051, "r²SCAN_specific_resistance_fOhm_m2": 3.76, "r²SCAN_rigid_work_of_separation_J_m2": 2.8, "r²SCAN_relaxed_work_of_separation_J_m2": 1.31, "notes": ["The cut leaves 14 O + 8 Mo of the film below it and 6 O above.", "As the halves relaxed, 10 of the film's 28 atoms moved by over 0.5 Å, and the furthest went 1.7 Å."]}, {"r²SCAN_energy_over_the_given_form_J_m2": 0.156, "r²SCAN_specific_resistance_fOhm_m2": 3.83, "spin": "Unlike the given form's, its transmission has moments of up to 1.5 μB.", "r²SCAN_rigid_work_of_separation_J_m2": 2.93, "r²SCAN_relaxed_work_of_separation_J_m2": 1.19, "notes": ["The cut leaves 11 O + 6 Mo of the film below it and 9 O + 2 Mo above.", "As the halves relaxed, 10 of the film's 28 atoms moved by over 0.5 Å, and the furthest went 2.6 Å."]}], "bonds_and_charges_in_r²SCAN": {"Mo2O5": {"its_atoms": {"O": {"atoms": 20, "mean_bader_charge_e": -1.17}, "Mo": {"atoms": 8, "mean_bader_charge_e": 1.27}}, "their_neighbours": {"O-O": {"shortest_A": 2.44}, "O-Mo": {"shortest_A": 1.99, "within_2.53_A": {"for_each_atom": 4.0, "mean_A": 2.12}}, "Mo-O": {"shortest_A": 1.99, "within_2.53_A": {"for_each_atom": 4.1, "mean_A": 2.12}}, "Mo-Mo": {"shortest_A": 2.27, "within_3.48_A": {"for_each_atom": 6.0, "mean_A": 2.9}}}, "the_leads'_atoms_that_it_touches_beyond_that_range": {"Mo": {"atoms": 24, "mean_bader_charge_e": 0.52}}}, "the leads' deeper relaxed planes": {"lower Mo": {"Mo": {"atoms": 24, "mean_bader_charge_e": 0.03}}, "upper Mo": {"Mo": {"atoms": 24, "mean_bader_charge_e": 0.02}}}, "net_bader_charge_e_per_nm2": {"lower Mo": 8.8, "Mo2O5": -15.7, "upper Mo": 6.9}}, "notes": ["With only 8 heavy atoms, the film is too small to be called ordered or disordered.", "Of its 20 O atoms, the lower lead bonds to 10 and the upper to 9. So its formula is only what was put in, and its own metal has less O to itself than in bulk Mo2O5.", "As the halves relaxed, 17 of the film's 28 atoms moved by over 0.5 Å, and the furthest went 2.6 Å.", "The relaxed work is small or negative in RPBE, where the halves' rearranging gains about as much as the cut costs.", "r²SCAN found moments of up to 1.7 μB in the rigid upper half, counting the slab's far faces.", "PBEsol found moments of up to 0.9 μB in the rigid upper half, counting the slab's far faces.", "RPBE found moments of up to 1.3 μB in the rigid upper half, counting the slab's far faces."], "structure": {"about": "The relaxed slab. Its first 24 atoms and its next 24 are perfect crystal, which the lower and the upper lead continue.", "cell_A": [[8.9118, 0.0, 0.0], [-4.4559, 9.4524, 0.0], [0.0, 0.0, 37.0]], "atoms_A": [["Mo", 4.456, 3.151, 8.728], ["Mo", 6.684, 1.575, 8.728], ["Mo", 0.0, 0.0, 8.728], ["Mo", -2.228, 7.877, 8.728], ["Mo", 0.0, 6.302, 8.728], ["Mo", 2.228, 4.726, 8.728], ["Mo", 2.228, 1.575, 8.728], ["Mo", 4.456, 0.0, 8.728], ["Mo", 2.228, 7.877, 8.728], ["Mo", 4.456, 6.302, 8.728], ["Mo", -2.228, 4.726, 8.728], ["Mo", 0.0, 3.151, 8.728], ["Mo", 4.456, 1.575, 6.5], ["Mo", 6.684, 0.0, 6.5], ["Mo", 4.456, 7.877, 6.5], ["Mo", -2.228, 6.302, 6.5], ["Mo", 0.0, 4.726, 6.5], ["Mo", 2.228, 3.151, 6.5], ["Mo", 2.228, 0.0, 6.5], ["Mo", 0.0, 7.877, 6.5], ["Mo", 2.228, 6.302, 6.5], ["Mo", 4.456, 4.726, 6.5], ["Mo", 6.684, 3.151, 6.5], ["Mo", 0.0, 1.575, 6.5], ["Mo", 2.438, 7.902, 27.714], ["Mo", 4.666, 6.327, 27.714], ["Mo", -2.018, 4.752, 27.714], ["Mo", 0.21, 3.176, 27.714], ["Mo", 2.438, 1.601, 27.714], ["Mo", 4.666, 0.025, 27.714], ["Mo", 0.21, 6.327, 27.714], ["Mo", 2.438, 4.752, 27.714], ["Mo", 4.666, 3.176, 27.714], ["Mo", 6.894, 1.601, 27.714], ["Mo", 0.21, 0.025, 27.714], ["Mo", -2.018, 7.902, 27.714], ["Mo", 6.894, 0.025, 29.942], ["Mo", 4.666, 7.902, 29.942], ["Mo", -2.018, 6.327, 29.942], ["Mo", 0.21, 4.752, 29.942], ["Mo", 2.438, 3.176, 29.942], ["Mo", 4.666, 1.601, 29.942], ["Mo", 0.21, 7.902, 29.942], ["Mo", 2.438, 6.327, 29.942], ["Mo", 4.666, 4.752, 29.942], ["Mo", 6.894, 3.176, 29.942], ["Mo", 0.21, 1.601, 29.942], ["Mo", 2.438, 0.025, 29.942], ["Mo", 4.584, 7.774, 15.408], ["Mo", -2.094, 6.323, 15.489], ["Mo", 0.079, 4.747, 15.469], ["Mo", 2.302, 3.062, 15.39], ["Mo", 4.535, 1.655, 15.401], ["Mo", 2.288, 9.421, 15.257], ["Mo", 2.258, 6.303, 15.362], ["Mo", 4.524, 4.753, 15.476], ["Mo", 6.839, 3.155, 15.591], ["Mo", 0.04, 1.637, 15.475], ["Mo", -2.146, 9.433, 15.356], ["Mo", 0.062, 7.909, 15.388], ["Mo", 4.509, 6.295, 13.2], ["Mo", -2.213, 4.703, 13.227], ["Mo", 0.018, 3.149, 13.232], ["Mo", 2.229, 1.593, 13.157], ["Mo", 4.458, 0.006, 13.143], ["Mo", 2.25, 7.877, 13.146], ["Mo", 2.242, 4.746, 13.201], ["Mo", 4.497, 3.161, 13.224], ["Mo", 6.704, 1.577, 13.222], ["Mo", 0.036, -0.002, 13.19], ["Mo", -2.193, 7.877, 13.161], ["Mo", 0.005, 6.286, 13.186], ["Mo", 4.454, 4.723, 10.965], ["Mo", 6.693, 3.157, 10.962], ["Mo", -0.014, 1.577, 10.964], ["Mo", -2.237, 9.442, 10.942], ["Mo", -0.001, 7.877, 10.932], ["Mo", 2.228, 6.296, 10.956], ["Mo", 2.233, 3.14, 10.948], ["Mo", 4.465, 1.577, 10.961], ["Mo", 6.691, -0.003, 10.948], ["Mo", 4.461, 7.87, 10.946], ["Mo", -2.224, 6.294, 10.953], ["Mo", -0.005, 4.724, 10.963], ["Mo", 2.509, 3.157, 21.142], ["Mo", 4.726, 1.614, 21.028], ["Mo", 2.383, 9.415, 20.842], ["Mo", 4.771, 7.942, 20.856], ["Mo", -2.075, 6.252, 21.122], ["Mo", 0.363, 4.653, 21.035], ["Mo", 0.375, 1.649, 21.127], ["Mo", 2.597, 0.06, 21.021], ["Mo", 0.182, 7.835, 20.969], ["Mo", 2.535, 6.307, 20.882], ["Mo", 4.636, 4.718, 21.065], ["Mo", 7.0, 3.153, 21.064], ["Mo", 2.447, 4.748, 23.277], ["Mo", 4.699, 3.188, 23.255], ["Mo", 6.925, 1.593, 23.24], ["Mo", 0.209, 0.004, 23.255], ["Mo", -2.006, 7.906, 23.251], ["Mo", 0.221, 6.323, 23.248], ["Mo", 0.217, 3.179, 23.306], ["Mo", 2.487, 1.563, 23.281], ["Mo", 4.706, 0.009, 23.254], ["Mo", 2.463, 7.89, 23.187], ["Mo", 4.634, 6.349, 23.247], ["Mo", -1.998, 4.77, 23.254], ["Mo", 2.428, 6.336, 25.486], ["Mo", 4.67, 4.753, 25.488], ["Mo", 6.89, 3.171, 25.501], ["Mo", 0.219, 1.591, 25.493], ["Mo", 2.436, 0.02, 25.487], ["Mo", 0.215, 7.897, 25.474], ["Mo", 0.21, 4.758, 25.485], ["Mo", 2.448, 3.181, 25.49], ["Mo", 4.675, 1.589, 25.492], ["Mo", 6.894, 0.017, 25.493], ["Mo", 4.657, 7.901, 25.477], ["Mo", -2.029, 6.335, 25.484], ["O", 3.751, 6.428, 16.779], ["Mo", 0.052, 9.377, 18.851], ["O", 6.222, 4.693, 19.824], ["O", 4.016, 3.16, 19.725], ["Mo", -2.054, 8.244, 17.715], ["O", 6.35, 1.725, 19.735], ["O", 1.664, 1.512, 16.69], ["Mo", 1.146, 2.275, 18.561], ["O", 6.062, 4.78, 16.781], ["O", 6.086, 1.433, 16.652], ["O", 3.902, 0.076, 16.73], ["O", -0.516, 6.143, 19.804], ["O", 2.44, 0.533, 18.974], ["O", 1.891, 5.88, 18.849], ["O", 3.823, 9.285, 16.604], ["Mo", 3.291, 7.403, 18.692], ["O", 3.811, 3.205, 16.811], ["O", -0.435, 4.785, 17.562], ["Mo", 0.251, 6.651, 17.598], ["O", -0.288, 3.129, 19.815], ["O", 1.563, 8.317, 17.886], ["Mo", -1.991, 5.841, 18.231], ["O", 1.807, 4.667, 16.602], ["O", 8.576, 0.314, 19.714], ["Mo", 7.139, 0.54, 18.22], ["Mo", 2.657, 3.969, 18.428], ["O", 5.322, 7.42, 18.816], ["O", -0.643, 2.17, 17.445]]}, "run_times": ["r²SCAN relaxation of a bulk crystal, in our DFT code (1 atoms): 4 s on 8 vCPUs (AMD EPYC).", "r²SCAN relaxation of the bulk crystals on their common plane lattice, in our DFT code (1 atoms): 13 s on 8 vCPUs (AMD EPYC).", "melting and quenching of the film with the learned potentials PET-MAD-XS and PET-MAD (148 atoms): 879 s on 16 vCPUs (Intel Xeon).", "r²SCAN relaxation of the stack, in our DFT code, 4 runs (148 atoms): 63 to 100 s each on one H200.", "r²SCAN single point, in our DFT code, 29 runs (60 to 148 atoms): 35 to 201 s each on one H200.", "search for the weakest rigid cut with the learned potentials PET-MAD-XS and PET-MAD, 3 runs (148 atoms): 88 to 114 s each on 16 vCPUs (AMD EPYC, Intel Xeon).", "r²SCAN relaxation of one of the parted halves, in our DFT code, 7 runs (66 to 82 atoms): 12 to 33 s each on one H200.", "PBEsol relaxation of a bulk crystal, in our DFT code (1 atoms): 7 s on 8 vCPUs (AMD EPYC).", "PBEsol single point, in our DFT code, 9 runs (60 to 148 atoms): 18 to 48 s each on one H200.", "RPBE relaxation of a bulk crystal, in our DFT code (1 atoms): 6 s on 8 vCPUs (AMD EPYC).", "RPBE single point, in our DFT code, 8 runs (60 to 148 atoms): 20 to 51 s each on one H200.", "RPBE single point, in our DFT code (68 atoms): 29 s on one H100.", "r²SCAN transmission in our DFT code, 3 runs (268 atoms): 153 to 337 s each on one H200.", "PBEsol transmission in our DFT code (268 atoms): 135 s on one H200.", "LAK transmission in our DFT code (268 atoms): 149 s on one H200."]}